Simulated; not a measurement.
{"formula": "Na2TlGdI6", "space_group": "C2", "property": "relaxed structure and formation energy", "method": {"name": "r²SCAN+rVV10", "program": "our DFT code"}, "notes": ["A learned potential took the relaxation's first steps, and DFT finished it. No distortion of lower symmetry was looked for, except any that an order of spins or orbitals brings, so the crystal may be unstable against one.", "The values with spin–orbit coupling rest on a further run, with no atom moved and the spins started along c. All the others leave it out. In our tests on six compounds, our DFT code and VASP differed by 0.01 eV per atom on average in the coupling's effect on the formation energy.", "The hull is built from a list of measured and predicted phases of these elements, in the same method. Most of those were relaxed by a learned potential and then loosely by DFT, which in a few left the potential's cell as it was.", "Without spin–orbit coupling, which lowers free atoms of Tl, Pb, Bi and Po, the cohesive energy is too high.", "A label such as Na1 counts that element's sites, in the structure's order.", "Our list of phases has no other structure of this formula, so none was compared.", "Without spin–orbit coupling, the gap in r²SCAN+rVV10 of a halide of Tl or Pb is typically about 10% too narrow.", "With spin–orbit coupling a gap in r²SCAN+rVV10 is usually too narrow, so it needn't be nearer the real one than the gap without.", "r²SCAN+rVV10 can choose the wrong magnetic order, or give one to a crystal that really has none."], "caution": "Some of these results are doubtful; see the notes after them.", "structure": {"cell": {"a": 7.771, "b": 13.581, "c": 8.348, "beta": 109.13}, "sites": [["Na", "2a", 0, 0, 0], ["Na", "2a", 0, 0.3379, 0], ["Tl", "2b", 0, 0.8397, 0.5], ["Gd", "2a", 0, 0.6711, 0], ["I", "4c", 0.2447, 0.829, 0.2256], ["I", "4c", 0.2373, 0.5122, 0.2253], ["I", "4c", 0.2444, 0.6672, 0.776]], "relaxed_in": "r²SCAN+rVV10", "before_relaxation": {"source": "a calculated one, made by putting other elements into a structure from the Materials Project or the Crystallography Open Database and relaxing it with the learned potential PET-OMat", "space_group": "C2", "cell": {"a": 8.036, "b": 13.845, "c": 8.735, "beta": 108.77}, "sites": [["Na", "2a", 0, 0, 0], ["Na", "2a", 0, 0.3374, 0], ["Tl", "2b", 0, 0.8369, 0.5], ["Gd", "2a", 0, 0.6682, 0], ["I", "4c", 0.2311, 0.8251, 0.217], ["I", "4c", 0.2346, 0.5101, 0.2112], ["I", "4c", 0.2404, 0.6702, 0.7858]]}}, "values": {"formation_energy_eV_per_atom": -1.352, "energy_above_hull_meV_per_atom": 19, "cohesive_energy_eV_per_atom": 3.12, "band_gap_eV": 2.42, "gap_is_direct": false, "least_direct_gap_eV": 2.46, "density_g_per_cm3": 4.66, "volume_Å3_per_atom": 41.62, "magnetic_order": "ferromagnetic", "kind_of_order_is_decided_in_this_method": false, "net_moment_μB_per_formula_unit": 7.0, "formation_energy_with_spin_orbit_eV_per_atom": -1.322, "band_gap_with_spin_orbit_eV": 2.08, "dimensions_of_bonding": 3, "is_polar": true, "nearest_neighbours_Å": {"Gd–I": 3.05, "Na–I": 3.15, "Tl–I": 3.4}, "neighbours": {"Na1 and Na2": "6 I at 3.15 to 3.22 Å [NaI₆ octahedron, angles 85 to 94°]", "Tl": "6 I (2 at 3.40, 2 at 3.43 and 2 at 3.44 Å) [TlI₆ octahedron, angles 80 to 98°]", "Gd": "6 I (2 at 3.05 and 4 at 3.07 Å) [GdI₆ octahedron]", "I1, I2 and I3": "1 Gd at 3.05 to 3.07 Å, 2 Na at 3.15 to 3.22 Å and 1 Tl at 3.40 to 3.44 Å"}, "lowest_mixture_of_other_formulas": [{"formula": "GdI3", "space_group": "R-3", "share_of_atoms": 0.4, "formation_energy_eV_per_atom": -1.594, "structure_is_by_analogy": true}, {"formula": "NaI", "space_group": "Fm-3m", "share_of_atoms": 0.4, "formation_energy_eV_per_atom": -1.472, "structure_is_from": "the Materials Project"}, {"formula": "TlI", "space_group": "Cmcm", "share_of_atoms": 0.2, "formation_energy_eV_per_atom": -0.724, "structure_is_from": "the Materials Project"}], "energy_above_that_mixture_meV_per_atom": 19}, "notes_on_the_results": {"notes": ["Through its 6 I, each Na shares edges with 3 Na, 2 Tl and 3 Gd, and corners with 2 Tl. Through its 6 I, Tl shares edges with 4 Na and 2 Gd, and corners with 4 Na and 2 Gd. Through its 6 I, Gd shares edges with 6 Na and 2 Tl, and corners with 2 Tl.", "The formation energy is relative to bcc Na, hcp Tl, ferromagnetic hcp Gd and solid I₂.", "The magnetic order is undecided, since the lowest states are too close to rank with confidence. The spins lie 7.8 Å or more apart and hardly couple, so they would be paramagnetic at all but the lowest temperatures.", "The band gap runs from the top of the valence bands at a point near k = (0.22, 0, 0.27) in the majority spin to the bottom of the conduction bands at the zone-boundary point k = (0.5, 0.5, −0.5) in the other. The least direct gap within one spin lies at a point near k = (0.22, 0, 0.27). Here k is in the reciprocal axes of the conventional cell."], "on_the_method": {"known_error": "On compounds with a large volume per atom in our tests, it missed measured formation enthalpies by 0.06 eV per atom and volumes by 1.7% on average. Its competing phases and elements may have used any of our builds. Put on one zero, their energies agreed within 0.13 meV per atom in nine of ten, but about one magnetic run in fifty ended in another state."}}, "run_times": {"relaxation_and_ground_state": ["Our DFT code, r²SCAN+rVV10 single point, 5 runs (10 atoms, spin-polarised): from 27 s (3×3×3 k-mesh, light settings) to 37 s (3×3×3 k-mesh) on 4 vCPUs (Intel Xeon), summing to 2.8 min.", "Our DFT code, r²SCAN+rVV10 single point, 5 runs (20 atoms, spin-polarised, light settings): from 14 s to 27 s (both of those: 18 k-points) on 16 vCPUs (Intel Xeon), summing to 94 s.", "Our DFT code, r²SCAN+rVV10 relaxation, 3 runs (spin-polarised): from 40 s (10 atoms, 3×3×3 k-mesh, 7 steps) to 75 s (20 atoms, 50 k-points, 2 steps) on 16 vCPUs (Intel Xeon), summing to 2.8 min.", "Our DFT code, r²SCAN+rVV10 single point with band energies, 3 runs (10 atoms, spin-polarised): from 21 s (3×3×3 k-mesh, bands at 13 k-points) to 86 s (100 k-points, bands at 83 k-points) on 16 vCPUs (Intel Xeon), summing to 3.0 min.", "Our DFT code, r²SCAN+rVV10+SOC single point with band energies, 2 runs (10 atoms, 3×3×3 k-mesh): 52 s (bands at 13 k-points) and 1.7 min (with a search for the band edges over many further k-points) on 16 vCPUs (Intel Xeon).", "Together these used 2.8 vCPU-hours."]}}